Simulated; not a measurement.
{"formula": "Zn2NiF6", "space_group": "C2/m", "property": "magnetic ordering temperature, exchange couplings and magnons", "method": {"name": "r²SCAN+U (U = 2.4 eV on Ni) fit to collinear orders' energies, with a classical Monte Carlo", "program": "The DFT code and UppASD 6.0.2", "known_error": "On oxides and fluorides with a U it was mostly too low, and came within a quarter of the measured ordering temperature for 7 of 9 in our first test but only 1 of 11 in a second, where it gave 0.1 to 2 times the measured one, and it was far too high for a ferromagnetic iodide."}, "notes": ["The couplings are from the energies of collinear orders, with the relaxed crystal held. 20 runs were made, in cells of up to 36 atoms. The k-meshes have 24 to 54 points.", "The Curie–Weiss temperature is much rougher than an ordering temperature, and can have the wrong sign where couplings compete.", "A coupling's neighbours are the number of such pairs that an atom of its first site has, on average.", "With the same couplings, quantum spins S would have mean-field and Curie–Weiss temperatures (S + 1)/S times as large as these classical ones.", "With a U the couplings and magnons may still be too strong. Classical spins order too low, which can hide that in the temperature.", "The remaining notes are on the crystal's structure and ground state.", "In our tests on five chlorides and bromides, the gap in r²SCAN with a U was up to 1.5 eV too narrow. We have tested no fluoride, whose gap may be several eV too narrow.", "r²SCAN+U can choose the wrong magnetic order, or give one to a crystal that really has none."], "caution": "Some of these results are doubtful; see the notes after them.", "structure": {"cell": {"a": 10.172, "b": 3.637, "c": 6.538, "beta": 116.48}, "sites": [["Zn", "4i", 0.1759, 0, 0.6377], ["Ni", "2a", 0, 0, 0], ["F", "4i", 0.0062, 0, 0.7067], ["F", "4i", 0.297, 0, 0.4146], ["F", "4i", 0.3652, 0, 0.9208]], "relaxed_in": "r²SCAN+U (U = 2.4 eV on Ni)", "starting_structure": "a calculated one from the Alexandria database"}, "values": {"neel_temperature_K": 5.0, "mean_field_temperature_K": 19, "curie_weiss_temperature_K": -20, "model_keeps_the_order": true, "magnon_bandwidth_meV": 5.0, "fastest_magnon_speed_km_per_s": 2.6, "mean_spins_with_what_they_induce_μB": {"Ni": 2.0}, "chief_couplings": [{"pair": "Ni–Ni", "distance_Å": 3.64, "neighbours": 2, "spins": "opposed", "J_meV": -2.29}, {"pair": "Ni–Ni", "distance_Å": 5.4, "neighbours": 4, "spins": "half opposed", "J_meV": 0.0}, {"pair": "Ni–Ni", "distance_Å": 6.5, "neighbours": 4, "spins": "half opposed", "J_meV": 0.0}, {"pair": "Ni–Ni", "distance_Å": 6.54, "neighbours": 2, "spins": "opposed", "J_meV": -0.23}, {"pair": "Ni–Ni", "distance_Å": 7.27, "neighbours": 2, "spins": "parallel", "J_meV": -0.01}, {"pair": "Ni–Ni", "distance_Å": 7.48, "neighbours": 4, "spins": "parallel", "J_meV": 0.0}]}, "ground_state": {"method": "r²SCAN+U", "program": "dft", "energy_above_hull_meV_per_atom": 105, "magnetic_order": "antiferromagnetic"}, "notes_on_the_results": {"notes": ["They are fitted to E = −Σ J e·e over pairs of unit vectors, so a positive J favours parallel spins. There are 7 couplings, out to 7.5 Å, which take in those of longer bonds. Of the couplings, 1 is too small to tell from none, and taken as none. The fit misses the energies by 0.00 meV per spin, where those energies span 5.1 meV per spin.", "All of one atom's couplings add up to: Ni +5.02 meV. In such a sum each counts as positive where it favours this order. In the model, parallel spins lie 5.0 meV per spin above this order, with the structure held.", "In the model this order is stable against every small turn, so no spiral, canting or other order lies lower.", "In one direction its order has next to no stiffness, since its layers or chains are hardly coupled or since couplings cancel, and a lone layer or chain of such spins never quite orders. So the Monte Carlo's figure is only an estimate: the temperature at which the order spreads across the finite sample that was simulated, or across one of its layers. Whether and where the real crystal orders would depend on its anisotropy and on quantum fluctuations, which are left out.", "The magnons are from linear spin-wave theory without anisotropy. The long waves' speed in the slowest direction couldn't be settled."]}, "run_times": {"this_property": ["r²SCAN+U single point, 14 runs (spin-polarised): from 7 s (18 atoms, 45 k-points) to 18 s (36 atoms, 30 k-points) on 16 vCPUs (AMD EPYC), summing to 3.0 min.", "r²SCAN+U single point, 6 runs (18 atoms, spin-polarised): from 25 s (48 k-points) to 35 s (54 k-points) on 4 vCPUs (Intel Xeon), summing to 2.9 min.", "UppASD, classical Heisenberg Monte Carlo temperature scan with the model's ground state and spin waves (2 spins and 18 couplings per cell, supercells of some thousands of spins): 27 s on 16 vCPUs (AMD EPYC).", "Together these used 67 vCPU-minutes."]}}